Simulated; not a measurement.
{"formula": "AgBi2RuO8", "space_group": "Cmmm", "property": "Bader charges", "method": {"name": "r²SCAN, with Bader's analysis of the density", "program": "our DFT code", "known_error": "In our tests on over 100 crystals, our DFT code's and VASP's mean charges of an element differed by 0.01 e in the median, and by about 0.3 e at most, in perchlorates, where our DFT code's match a calculation with all the electrons."}, "notes": ["Sites are numbered by element in the order of the structure's list, and are given only where an element's atoms differ by 0.05 e or more.", "A Bader charge is not an oxidation state: in a salt it's usually smaller, and in an alloy it also counts how the atoms share the space.", "Our own script averages the atoms' charges, and gives any maximum of the density on a bond between two like atoms of a non-metal or metalloid to those atoms.", "Electrons between the atoms, as in an electride, count as an atom's unless the density has a maximum there.", "The values leave out spin–orbit coupling.", "The remaining notes are on the crystal's structure and ground state.", "Without a U, r²SCAN can turn an insulating oxide or halide with moments into a metal.", "The magnetic orders were compared without spin–orbit coupling, which is strong on Ru, and can change which is lowest.", "r²SCAN can give a metal moments that are too large, or that the real one lacks, and can choose the wrong order."], "structure": {"cell": {"a": 6.719, "b": 6.762, "c": 6.888}, "sites": [["Ag", "2a", 0, 0, 0], ["Bi", "4l", 0, 0.5, 0.2529], ["Ru", "2d", 0, 0, 0.5], ["O", "4g", 0.3041, 0, 0], ["O", "4h", 0.2912, 0, 0.5], ["O", "8n", 0, 0.1844, 0.2838]], "relaxed_in": "r²SCAN", "starting_structure": "a calculated one from the Alexandria database"}, "values": {"mean_charges_e": {"Ag": 1.13, "Bi": 2.41, "Ru": 2.13, "O": -1.01}, "charges_of_unlike_sites_e": {"O1": -1.02, "O2": -1.05, "O3": -0.98}, "mean_basin_volumes_Å3": {"Ag": 14.6, "Bi": 14.3, "Ru": 10.1, "O": 12.9}}, "ground_state": {"method": "r²SCAN", "program": "our DFT code", "energy_above_hull_meV_per_atom": 80, "magnetic_order": "antiferromagnetic"}, "notes_on_the_results": {"notes": ["The remaining notes are on the crystal's structure and ground state.", "The crystal's relaxation began in space group P2/m with 12 atoms in the primitive cell, and ended within 0.03 Å of the higher symmetry of space group Cmmm."]}, "run_times": {"this_property": ["Our DFT code, r²SCAN single point with Bader charges (24 atoms, 288 k-points, spin-polarised): 1.8 min on 16 vCPUs (AMD EPYC)."]}}